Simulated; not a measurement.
{"formula": "Ag2WS4", "space_group": "P-42m", "property": "Pockels effect", "method": {"name": "r²SCAN perturbation theory for χ⁽²⁾, the Raman tensors and the Born charges, and r²SCAN+rVV10 finite displacements for the vibrations at Γ, in a clamped cell at 0 K and at low optical frequency", "program": "The DFT code, with our own scripts for combining those by Veithen, Gonze and Ghosez's formula", "known_error": "In our tests on three crystals whose gaps in r²SCAN are under 1.5 eV, CdSe's r was 0.9 times the measured one, GaAs's 1.4 times, and CuCl's had the wrong sign."}, "notes": ["r is in Voigt's notation, with x, y and z along a, b and c. Symmetry gives the entries that aren't listed, and all change sign in the inverted crystal.", "Each largest value is over all polarisations of the light and directions of the field. The field's sense, which isn't given, is the one that makes r positive, and its parts' signs follow that.", "A field E changes the refractive index n by −n³rE/2.", "The values leave out spin–orbit coupling.", "The remaining notes are on the crystal's structure and ground state.", "r²SCAN+rVV10 puts Cu's and Ag's filled d levels too high, so such a compound's gap is typically 0.6 to 1.1 eV too narrow, and can close."], "structure": {"cell": {"a": 5.859, "c": 5.283}, "sites": [["Ag", "2e", 0.5, 0, 0], ["W", "1a", 0, 0, 0], ["S", "4n", 0.2129, 0.2129, 0.2614]], "relaxed_in": "r²SCAN+rVV10", "starting_structure": "a guess, made by putting other elements into another crystal's structure, and relaxing or resizing it with learned potentials"}, "values": {"largest_r_pm_per_V": 0.7, "largest_n3r_pm_per_V": 7.45, "largest_n3r_over_the_permittivity_along_the_field_pm_per_V": 1.34, "of_the_largest_r": {"light_polarised": "at θ = 46° from z and φ = 45° from x", "field": "at θ = 77° from z and φ = 45° from x", "electrons_part_pm_per_V": 0.88, "ions_part_pm_per_V": -0.17, "clamped_permittivity_along_the_field": 5.62, "vibrations_that_give_most": [{"frequency_cm-1": 267, "part_pm_per_V": 0.1, "kinetic_energy": "84% on S"}, {"frequency_cm-1": 53, "part_pm_per_V": -0.09, "kinetic_energy": "73% on Ag and 18% on S"}, {"frequency_cm-1": 136, "part_pm_per_V": -0.08, "kinetic_energy": "67% on Ag, 23% on W and 10% on S"}]}, "of_the_largest_n3r_over_the_permittivity": {"light_polarised": "at θ = 53° from z and φ = 45° from x", "field": "at θ = 67° from z and φ = 45° from x", "refractive_index": 2.212, "r_pm_per_V": 0.68, "electrons_part_pm_per_V": 0.89, "ions_part_pm_per_V": -0.21, "clamped_permittivity_along_the_field": 5.52, "vibrations_that_give_most": [{"frequency_cm-1": 91, "part_pm_per_V": -0.12, "kinetic_energy": "48% on Ag and 43% on W"}, {"frequency_cm-1": 267, "part_pm_per_V": 0.09, "kinetic_energy": "84% on S"}]}, "r_pm_per_V": {"r41": -0.69, "r63": -0.3}, "electrons_parts_pm_per_V": {"r41": -0.82, "r63": -0.66}, "ions_parts_pm_per_V": {"r41": 0.13, "r63": 0.36}, "refractive_indices_for_light_polarised": {"across c": 2.307, "along c": 2.073}}, "ground_state": {"method": "r²SCAN+rVV10", "program": "dft", "energy_above_hull_meV_per_atom": 128, "magnetic_order": "none"}, "notes_on_the_results": {"notes": ["The electrons' response keeps r²SCAN's own gap, which is about 1.2 eV on its k-mesh, though a mesh can miss the band edges. The cell is clamped, as above its acoustic resonances, so the part that a piezoelectric strain adds is left out.", "The product n³r is largest for about the same light and field as r.", "The remaining notes are on the crystal's structure and ground state.", "Another structure of this formula, one built by analogy with a form of Cu₂WS₄, in space group I-42m, lies 21 meV per atom below the crystal."]}, "run_times": {"this_property": ["r²SCAN DFPT Raman tensors and χ⁽²⁾ with their ground state (7 atoms, 80 k-points, further k-points of its own for the field's response): 33 s on 16 vCPUs (AMD EPYC).", "r²SCAN+rVV10 finite-difference Γ-point phonons with their ground state (7 atoms, 128 k-points): 21 s on 16 vCPUs (AMD EPYC).", "r²SCAN DFPT permittivity and Born charges with their ground state (7 atoms, 128 k-points, further k-points of its own for the field's response): 10 s on 16 vCPUs (AMD EPYC).", "Together these used 17 vCPU-minutes."]}}